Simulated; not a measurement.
{"what": "Modifying a surface, as before an etch: added HBr, on bare AlN(10-10)", "coverage": "3 HBr molecules in the cell, which is 3.2 per nm², or 1/2 for each (1×1) cell of the unreconstructed face", "series": "The coverage changes, through 1, 2, 3, 4, 6 and 9 in the cell.", "method": "Plane-wave PAW DFT in our DFT code, with a smooth cutoff centred on 570 eV, a Γ-centred 2×2 mesh, a dipole correction, and Gaussian smearing of 0.02 eV, extrapolated to zero. Slabs and gases were relaxed in r²SCAN+rVV10. RPBE, rev-vdW-DF2 and HSE06 are single points on the r²SCAN+rVV10 structures and lattice, and of those only rev-vdW-DF2 has dispersion. The cell keeps the untreated lattice, so a modified layer can be strained. Energies have no zero-point, thermal or spin–orbit terms, and none is a barrier. Each slab's energy had a search for lower electronic states, spin-polarised ones included (a lighter one in HSE06). Each gas is the lowest of a few shapes, in each functional's own lowest spin, which needn't be the measured ground state.", "starting_surface": "Al₄₈N₄₈, over 92.6 Å². The slab was cut from the bulk crystal, with 4 bilayers and a bare, relaxed back. The lowest 2 are held.", "search": "Basin hopping with short anneals, on the learned potentials PET-MAD-XS and PET-MAD-S (1.6), which have no spin, tried 8,364 structures, with the added atoms on the surface, in its bonds and beneath it. The lowest structures on like materials and with other added elements were also tried here, first on a learned potential. The surface's own atoms could move, but none was added or lost. A structure didn't count if a molecule had come off (but for a hydride that hydrogen bonds hold), if two like added atoms had bonded, if one lay among the held atoms, or if it stood over 6 Å above the starting top. DFT calculated 16 of them and relaxed 12, with PET-MAD-S choosing the optimiser's steps. The lowest in this cell needn't be the real surface's form, nor one that it can reach.", "known_errors": "This surface's values haven't been checked against measurements. On elemental metals, r²SCAN+rVV10 overbound 14 measured adatoms by a mean 12% of their bonds (0.41 eV), and RPBE erred by 5%. Against nine measured enthalpies of reactions among main-group gases, the bare electronic energies were off by a mean 2% (0.16 eV) in r²SCAN+rVV10, 8% in RPBE, 5% in rev-vdW-DF2 and 2% in HSE06. Against four of tungsten's fluorides, which also lack spin–orbit coupling, r²SCAN+rVV10 overbound by a mean 7% (0.9 eV). Removal energies haven't been checked against measurements, and aren't etch rates. They can jump by several eV between coverages, with how well the hole heals. Of about 1,600 whose remaining atoms another calculation also reached, a fifth were over 10% lower with the rest in its lowest known form. RPBE's removal energies can be far below the others'. In one test each on Si, TiN and HfO₂, relaxing the slabs in RPBE at its own volume raised them by 1, 5 and 19% (up to 0.65 eV), which closed under a fifth of that difference. A second search, twice as hard and from another seed, ended over 0.05 eV a cell above or below the first in 3 of 78 plain overlayers, and in 33 of 76 rebuilt layers. Those 33 differed by a median 3% of the mean reaction energy (0.04 eV), and four by over 10%. On the same structures and one k-point, VASP differed from our DFT code by a mean 0.7% in both 173 reaction energies (0.01 eV) and 100 removal energies (0.03 eV).", "lowest_structure_in_r²SCAN+rVV10": "The added atoms lie on the surface, and break none of its back bonds. Still whole: 0 of the 3 HBr.", "reaction_energies_eV (negative is downhill)": [{"reaction": "HBr(g) → HBr(surface, split or whole)", "mean_from_the_starting_surface": {"r²SCAN+rVV10": -3.58, "RPBE": -2.89, "rev-vdW-DF2": -3.32, "HSE06": -3.32}, "methods_on_its_sign": "they agree", "mean_from_2_to_3_in_the_cell": {"r²SCAN+rVV10": -3.31, "RPBE": -2.63, "rev-vdW-DF2": -3.07, "HSE06": -3.02}}], "taking_off_an_atom": {"about": "The energy to take one atom of the surface into the gas, alone or with ligands from within 5 Å. PET-MAD-S ranked up to 12 unlike atoms that have enough within that reach, mostly with only their own and the nearest others, and DFT relaxed what the easiest of those left behind. That had no further search, so each value is an upper bound on its reaction's energy in this cell. A lone atom was taken from a modified site. Bonds and moves are net changes, since a like atom can drop into the hole. Only these products were tried.", "from_this_surface": [{"leaves_as": "AlBr₃(g)", "its_unpaired_electrons_in_r²SCAN+rVV10": 0, "energy_eV": {"r²SCAN+rVV10": 7.73, "RPBE": 5.72, "rev-vdW-DF2": 7.16, "HSE06": 6.88}, "methods_on_the_sign": "they agree", "bonds_cut": {"Al–N": 3, "Al–Br": 3}, "net_bonds_gained_by_the_rest": {"Al–N": 1}, "its_ligands": "It had 1 of its 3 ligands, and took 2 from other atoms.", "atoms_tried": 3, "largest_move_of_the_rest_Å": 0.86}, {"leaves_as": "NH₃(g)", "its_unpaired_electrons_in_r²SCAN+rVV10": 0, "energy_eV": {"r²SCAN+rVV10": 6.0, "RPBE": 4.77, "rev-vdW-DF2": 5.59, "HSE06": 5.66}, "methods_on_the_sign": "they agree", "bonds_cut": {"Al–N": 3, "N–H": 2}, "net_bonds_gained_by_the_rest": {"Al–N": 1}, "its_ligands": "It had 1 of its 3 ligands, and took 2 from other atoms.", "atoms_tried": 3, "largest_move_of_the_rest_Å": 0.95, "with_the_rest_in_its_lowest_known_form": {"about": "Another calculation reached a lower structure of the remaining atoms, as the surface with N replaced by 3 Br (1 in the cell). Getting there from this one may take several hops, which weren't calculated.", "energy_eV": {"r²SCAN+rVV10": 5.55, "RPBE": 4.76, "rev-vdW-DF2": 5.23, "HSE06": 5.27}}}]}, "the_modified_layer": {"about": "All in r²SCAN+rVV10, as means over each group. For the surface's own atoms, two numbers are the values before and after the modification. Bonds are judged by distance. A back bond joins two of the starting surface's atoms, other than H and terminal groups, and counts as broken once it's 25% longer or another atom has gone into it. ICOHP (more negative for a stronger covalent bond, and not a bond energy) and the bond order ICOBI come from our DFT code's own, still provisional projection, and compare only between bonds of the same elements. Bader's charges are left out where their basins are in doubt. Löwdin's depend on the projection, and show only trends.", "added_atoms": [{"atoms": "2 Br, bonded to 1 Al", "height_over_those_Å": 2.25, "Bader_charge_e": -0.81, "Löwdin_charge_e": -0.28, "Br–Al": {"length_Å": 2.318, "ICOHP_eV": -6.47, "ICOBI": 0.83}}, {"atoms": "1 Br, bonded to 2 Al", "height_over_those_Å": 2.08, "Bader_charge_e": -0.81, "Löwdin_charge_e": -0.16, "Br–Al": {"length_Å": 2.576, "range_Å": [2.45, 2.71], "ICOHP_eV": -3.79, "ICOBI": 0.54}}, {"atoms": "3 H, bonded to 1 N", "height_over_those_Å": 0.97, "Bader_charge_e": 0.39, "Löwdin_charge_e": 0.32, "H–N": {"length_Å": 1.024, "ICOHP_eV": -8.52, "ICOBI": 0.83}}], "lowest_and_highest_added_atom_over_the_starting_top_Å": [0.95, 2.31], "mean_distance_to_the_nearest_like_added_atom_Å": {"H": 3.76, "Br": 4.63}, "the_surface's_atoms": [{"atoms": "4 Al, bonded to 1 Br of the added atoms", "rise_Å": 0.24, "Bader_charge_e": [2.43, 2.47], "change_of_Löwdin_charge_e": -0.12, "back_bonds_an_atom": {"before": 3.0, "kept": 3.0}, "kept_back_bonds": {"to": "N", "length_Å": [1.81, 1.874], "ICOHP_eV": [-6.41, -5.53], "ICOBI": [0.776, 0.618]}}, {"atoms": "3 N, bonded to 1 H of the added atoms", "rise_Å": -0.01, "Bader_charge_e": [-2.42, -2.08], "change_of_Löwdin_charge_e": 0.08, "back_bonds_an_atom": {"before": 3.0, "kept": 3.0}, "kept_back_bonds": {"to": "Al", "length_Å": [1.804, 1.888], "ICOHP_eV": [-6.81, -5.47], "ICOBI": [0.797, 0.578]}}], "broken_back_bonds_in_the_cell": 0}, "levels_eV": {"about": "The edges are the highest filled and lowest empty levels on the mesh, from the vacuum over the top face. The whole slab's are often states of its untreated back, so the upper half's take only levels with a third or more of their weight above about the starting slab's middle, and can jump by 1 eV or more as a level crosses that share. They are a thin slab's, which may be surface states, and aren't the bulk's ionisation energy or electron affinity.", "edges": {"r²SCAN+rVV10": {"before": {"whole_slab": [-5.83, -2.68], "upper_half": [-5.83, -2.68]}, "after": {"whole_slab": [-6.72, -3.66], "upper_half": [-6.72, -3.13]}}, "HSE06": {"before": {"whole_slab": [-6.3, -2.43], "upper_half": [-6.3, -2.43]}, "after": {"whole_slab": [-7.28, -3.5], "upper_half": [-7.28, -2.92]}}}, "rise_of_the_vacuum_level_over_the_held_atoms'_potential": {"r²SCAN+rVV10": 1.09, "RPBE": 1.08, "rev-vdW-DF2": 0.98, "HSE06": 1.18}}, "other_structures": {"others_that_r²SCAN+rVV10_relaxed_to_within_0.01_to_0.2_eV_a_cell": 5, "some_with_other_sites_or_bonds (which needn't be the next lowest)": [{"r²SCAN+rVV10_energy_above_this_one_eV_a_cell": 0.16, "added_atoms": "3 H bonded to 1 N; 2 Br bonded to 2 Al; 1 Br bonded to 1 Al. Broken bonds of the surface's own: 0."}, {"r²SCAN+rVV10_energy_above_this_one_eV_a_cell": 1.0, "added_atoms": "3 Br bonded to 1 Al; 3 H bonded to 1 N. Broken bonds of the surface's own: 1. New ones: 2."}]}, "structure": {"about": "Relaxed in r²SCAN+rVV10, in Cartesian Å, and without its 48 deepest atoms.", "cell": [[10.556, 0.0, 0.0], [-4.685, 8.773, 0.0], [0.0, 0.0, 28.0]], "added": ["Br 0.83 8.32 13.17", "Br 3.01 3.78 13.16", "Br -3.19 6.35 12.95", "H 1.50 0.42 11.85", "H 1.89 6.33 11.81", "H 4.25 1.95 11.81"], "others": ["Al 2.93 4.40 10.92", "Al 5.27 0.00 10.91", "Al -2.19 7.22 10.90", "N 1.68 0.18 10.87", "Al 5.70 5.97 10.86", "N 4.79 7.51 10.85", "N 2.04 6.05 10.84", "N 4.39 1.66 10.83", "N 7.15 3.10 10.83", "N -0.70 4.61 10.82", "Al 7.96 1.55 10.68", "Al 0.13 3.08 10.65", "N 4.60 4.62 10.09", "N -0.53 7.53 10.06", "Al 8.20 4.38 10.06", "Al 5.52 2.97 10.05", "Al 3.18 7.32 10.04", "Al 5.84 8.73 10.04", "N -0.86 1.66 10.04", "Al 0.35 5.86 10.03", "N 6.91 0.19 10.02", "N 1.86 3.14 10.01", "Al 2.73 1.47 10.00", "N 7.32 6.05 9.92", "Al 4.31 5.13 8.24", "N 3.01 0.94 8.23", "Al -0.79 8.04 8.23", "N 5.73 2.41 8.22", "N 3.40 6.79 8.22", "N 0.68 5.35 8.21", "N -4.40 8.28 8.21", "Al 6.62 0.74 8.20", "N 8.49 3.87 8.20", "Al 1.57 3.69 8.19", "Al -1.18 2.21 8.18", "Al 7.04 6.59 8.17", "Al 4.50 8.04 7.34", "Al 6.84 3.66 7.34", "Al -0.98 5.13 7.34", "Al 4.10 2.20 7.34", "Al 1.76 6.60 7.33", "N 8.28 0.94 7.33", "N 3.22 3.88 7.33", "Al 1.37 0.74 7.33", "N 0.85 8.26 7.33", "N 0.48 2.42 7.33", "N 5.94 5.33 7.31", "N -1.87 6.80 7.31"]}, "run_times": ["r²SCAN+rVV10 relaxation of the starting surface in our DFT code, with other functionals' single points (96 atoms): 544 s on 16 vCPUs (Intel Xeon).", "r²SCAN+rVV10 relaxations of a gas in our DFT code, with other functionals' single points, 3 runs (2 to 4 atoms): 55 to 320 s each on 8 vCPUs (AMD EPYC).", "relaxations with the treatment undone, on the learned potential PET-MAD-S (1.6): 24 s on 16 vCPUs (Intel Xeon).", "HSE06 single points in our DFT code, from r²SCAN+rVV10's states (96 atoms): 525 s on 32 vCPUs (AMD EPYC 9755).", "basin hopping on the learned potentials PET-MAD-XS and PET-MAD-S (1.6), 2 runs (102 atoms): 1,119 to 1,307 s each on 16 vCPUs (AMD EPYC, Intel Xeon).", "r²SCAN+rVV10 relaxations of a coverage's candidates in our DFT code, with other functionals' single points (102 atoms): 1,761 s on 16 vCPUs (Intel Xeon).", "relaxations with a learned potential, and not DFT, 2 runs (102 atoms): 1 to 2 s each on one shared H100.", "r²SCAN+rVV10 relaxations of the surfaces that products leave behind, in our DFT code, with other functionals' single points (98 atoms): 1,139 s on 16 vCPUs (Intel Xeon).", "HSE06 single points in our DFT code, from r²SCAN+rVV10's states (102 atoms): 47 s on one H100."]}